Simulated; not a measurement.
{"formula": "AgCu2SbS4", "space_group": "I-42m", "property": "doping limits", "method": {"name": "r²SCAN supercells of the charged native defects, at one k-point, corrected for their size, and set against HSE06's band edges", "program": "VASP 6.6.1, with our DFT code for the band edges and the permittivity, and pydefect 0.10.1 for the correction", "known_error": "Where two crystals' limits differed by 0.75 eV or more, the one with the lower value had reached the higher measured carrier density in 26 of 26 p-type pairs, mostly against three oxides, and 36 of 47 n-type ones, and in wide gaps the limits can be too hopeful by 0.7 eV or more."}, "notes": ["A limit is the Fermi level at which the first of these native defects costs nothing, and says nothing of whether a dopant dissolves or is shallow.", "The values leave out spin–orbit coupling.", "The remaining notes are on the crystal's structure and ground state.", "r²SCAN puts Cu's and Ag's filled d levels too high, so such a compound's gap is typically 0.6 to 1.1 eV too narrow, and can close."], "structure": {"cell": {"a": 5.579, "c": 10.71}, "sites": [["Ag", "2a", 0, 0, 0], ["Cu", "4d", 0, 0.5, 0.25], ["Sb", "2b", 0, 0, 0.5], ["S", "8i", 0.2402, 0.2402, 0.3603]], "relaxed_in": "r²SCAN", "starting_structure": "a calculated one from the Alexandria database"}, "values": {"host_band_gap_eV": 0.71, "p_type_limit_above_valence_band_eV": -0.71, "n_type_limit_below_conduction_band_eV": 0.02, "growth_for_these_limits": "the only one that competing phases leave", "are_only_lower_bounds": true}, "ground_state": {"method": "r²SCAN", "program": "our DFT code", "energy_above_hull_meV_per_atom": 18, "magnetic_order": "none"}, "notes_on_the_results": {"notes": ["The limits are from vacancies of Ag, Cu, Sb and S; interstitial Ag, Cu, Sb and S; the antisites S on Ag, S on Cu, S on Sb, Ag on S, Cu on S, Sb on Ag, Sb on Cu, Ag on Sb, Cu on Sb and Sb on S. Net charges are in brackets, with any spin. With its electrons paired, each is taken at its usual charges, or, if it has none, at growing charges of both signs, up to one that is too great for it, and beyond 4 only as far as its ions' full charges lead. Unpaired electrons are tried where one of those states has a level for them. A listed state needn't be the defect's stable one anywhere in the gap, and at a high charge may include carriers that the host traps beside it. The supercell has 48 atoms, and its images lie 10.3 Å apart. There, at one mean-value k-point, away from Γ, VASP relaxed 66 defect structures with PBEsol, and then, with r²SCAN, each defect's best at each charge that it held. A relaxation stops, often at its first step in the second functional, once it is predicted to gain under 4 meV more in the first or 8 meV in the second, and that gain is counted. One that runs out of steps may have up to 50 meV left. The size correction (after Kumagai and Oba) uses a static permittivity of 14.9 to 19.5 by axis, from our DFT code's perturbation theory with r²SCAN. That functional gives this crystal next to no gap, so the permittivity is a rough one, from a coarse k-mesh that avoids the points of high symmetry.", "Aligned by the mean electrostatic potential, HSE06's valence-band top lies 0.56 eV below r²SCAN's, and its conduction-band bottom 0.14 eV above r²SCAN's, whose gap is 0.00 eV with the supercell's settings. Since its bands meet or nearly do, r²SCAN's edges needn't be the same states as HSE06's, so whatever rests on them is rough. The chemical potentials are bounded by the crystal's competing phases, calculated in our DFT code with r²SCAN at 0 K. Any lower form of its own formula is ignored. These energies put the crystal 18 meV per atom above its competing phases of other formulas, which is within the functional's error, so it is taken as level with them, which narrows the chemical potentials' range or fixes them.", "p-type limit: −0.71 eV, counted from the valence-band top into the gap, and so inside the band. Only with the Fermi level there would Ag on S (+) and Sb on Ag (2+) cost nothing. This is with chemical potentials, counted from the elements at 0 K, of −0.22 eV for Ag, −0.57 eV for Cu, −0.84 eV for Sb and −0.01 eV for S, in equilibrium with solid AgS₂ (structure by analogy), solid Ag₃SbS₃ from the Materials Project, solid Cu₉Sb₄S₁₂ (structure by analogy) and solid CuS from our own calculations. The limit depends on how stable solid AgS₂, solid Cu₉Sb₄S₁₂ and solid CuS really are, for which only a predicted structure was used.", "In that growth, with the Fermi level at the valence-band top, the formation energies, in the order in which the donors would pin it, are 0.71 eV for Ag on S (+), 1.43 eV for Sb on Ag (2+), 1.50 eV for Sb on Cu (2+), 0.91 eV for interstitial Cu (+), 2.86 eV for interstitial Sb (3+), 1.00 eV for interstitial Ag (+), 1.55 eV for S on Ag (+), 1.63 eV for Cu on S (+), 2.25 eV for S on Sb (+) and 2.48 eV for S on Cu (+). Ag on S (+) has 2 Cu at 2.71 Å, 1 Sb at 2.83 Å, 2 S at 2.90 to 2.95 Å and 1 Ag at 2.91 Å, where S had 2 Cu at 2.30 Å, 1 Sb at 2.41 Å and 1 Ag at 2.54 Å, and lies 0.8 Å off the site.", "n-type limit: 0.02 eV, counted from the conduction-band bottom into the gap. With the Fermi level there, the Cu vacancy (−) costs nothing. By HSE06's edges that is too near the edge to tell whether n-type doping is hindered. This is in the same growth. The limit depends on how stable solid AgS₂, solid Cu₉Sb₄S₁₂ and solid CuS really are, for which only a predicted structure was used.", "In that growth, with the Fermi level at the conduction-band bottom, the formation energies, in the order in which the acceptors would pin it, are −0.02 eV for the Cu vacancy (−), 0.05 eV for the Ag vacancy (−), 0.63 eV for Cu on Sb (2−, spin 1), 1.12 eV for Cu on Sb (3−, spin 1/2), 0.41 eV for Cu on Sb (−, spin 1/2), 1.65 eV for Ag on Sb (3−, spin 1/2), 1.14 eV for Ag on Sb (2−), 1.24 eV for the S vacancy (2−), 2.00 eV for Cu on S (3−), 0.84 eV for Ag on Sb (−, spin 1/2), 4.41 eV for the Sb vacancy (5−), 2.18 eV for interstitial S (2−), 2.22 eV for Cu on S (2−, spin 1/2), 1.30 eV for Ag on S (−), 1.93 eV for Cu on S (−), 2.44 eV for Sb on S (−) and 2.57 eV for interstitial S (−, spin 1/2). Where a defect costs more at a greater charge, by these energies it never takes that charge with the Fermi level in the gap. For Ag on S (3−) there is only a rough estimate from PBEsol, by which it would pin the Fermi level later. Around the Cu vacancy (−), its 4 nearest S (at first 2.30 Å away) move about 0.05 Å inwards.", "The S vacancy (2+), the S vacancy (+), interstitial Sb (5+), interstitial Sb (4+), S on Ag (3+), S on Ag (2+), S on Cu (3+), S on Cu (2+), Ag on S (3+), Ag on S (2+), Cu on S (3+), Cu on S (2+), Sb on Ag (4+), Sb on Ag (3+), Sb on Cu (4+) and Sb on Cu (3+) are left out, since each doesn't hold that charge here, and takes electrons from the valence band or from distant atoms. The Sb vacancy (4−), Ag on Sb (4−) and Cu on Sb (4−) are left out, since each doesn't hold that charge here, and gives electrons to the conduction band or to distant atoms. Whether a defect holds a charge was tested only in PBEsol or r²SCAN, so a state that is left out might be held with the Fermi level between r²SCAN's band edge and HSE06's. Both limits lie beyond r²SCAN's own band edges, so such a state could pin the Fermi level sooner. Ag on Cu and Cu on Ag weren't calculated, being neutral at the ions' usual charges. But such an added ion may take another charge, so a limit may be too hopeful. A hole or an electron in a wide orbital that is made of a band's own states is taken to move with that band's edge from r²SCAN to HSE06. The formation energies above include that change, which is 1.13 eV for S on Cu (+), 1.13 eV for S on Sb (+), 0.29 eV for the Sb vacancy (5−) and 0.56 eV for interstitial S (−, spin 1/2). Far inside a band, a charge state that wasn't calculated can form first. So may one that the defect doesn't hold at the band's edge. Such a limit can therefore be too hopeful, by up to about 1 eV."]}, "run_times": {"this_property": ["Our DFT code, r²SCAN single point (8 atoms, 75 k-points): 9 s on 4 vCPUs (AMD EPYC).", "Our DFT code, HSE06 single point with band energies, 2 runs (8 atoms, 5×5×5 k-mesh): 37 s (bands at 2 k-points) and 1.8 min (bands at 3 k-points) on 16 vCPUs (AMD EPYC).", "Our DFT code, HSE06 single point (8 atoms, 5×5×5 k-mesh): 39 s on 16 vCPUs (AMD EPYC).", "Our DFT code, r²SCAN single point with band energies (8 atoms, 147 k-points, bands at 4 k-points): 6 s on 4 vCPUs (AMD EPYC 9R45).", "Our DFT code, r²SCAN DFPT permittivity and Born charges with their ground state (8 atoms, 75 k-points): 9.4 min on 4 vCPUs (Intel Xeon 6975P-C).", "Our DFT code, r²SCAN DFPT Γ-point phonons with their ground state (8 atoms, 75 k-points): 47 min on 4 vCPUs (Intel Xeon Platinum 8259CL).", "pydefect, finite-size charge corrections, 98 runs: 2 to 3 s each on 4 vCPUs, summing to 4.4 min.", "Its runs, timed or not, include those on the perfect crystal, and any on an element, but not those behind its hull of competing phases."]}}